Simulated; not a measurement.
{"formula": "Pd4CuAu3", "space_group": "I4/mmm", "property": "Bader charges", "method": {"name": "r²SCAN, with Bader's analysis of the density", "program": "our DFT code", "known_error": "In our tests on over 100 crystals, our DFT code's and VASP's mean charges of an element differed by 0.01 e in the median, and by about 0.3 e at most, in perchlorates, where our DFT code's match a calculation with all the electrons."}, "notes": ["Sites are numbered by element in the order of the structure's list, and are given only where an element's atoms differ by 0.05 e or more.", "A Bader charge is not an oxidation state: in a salt it's usually smaller, and in an alloy it also counts how the atoms share the space.", "Our own script averages the atoms' charges, and gives any maximum of the density on a bond between two like atoms of a non-metal or metalloid to those atoms.", "Electrons between the atoms, as in an electride, count as an atom's unless the density has a maximum there.", "The values leave out spin–orbit coupling."], "values": {"mean_charges_e": {"Pd": 0.0, "Cu": 0.37, "Au": -0.13}, "charges_of_unlike_sites_e": {"Au1": -0.24, "Au2": -0.07}, "mean_basin_volumes_Å3": {"Pd": 15.2, "Cu": 11.3, "Au": 17.2}}, "structure": {"cell": {"a": 3.96, "c": 15.802}, "sites": [["Pd", "8g", 0, 0.5, 0.1203], ["Cu", "2a", 0, 0, 0], ["Au", "2b", 0, 0, 0.5], ["Au", "4e", 0, 0, 0.25]], "relaxed_in": "r²SCAN", "starting_structure": "a calculated one from the Alexandria database"}, "ground_state": {"method": "r²SCAN", "program": "our DFT code", "energy_above_hull_meV_per_atom": 20, "magnetic_order": "none"}, "run_times": {"this_property": ["Our DFT code, r²SCAN single point with Bader charges (8 atoms, 800 k-points): 30 s on 4 vCPUs (AMD EPYC)."]}}